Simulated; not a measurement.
{"formula": "Gd3NiGa5", "space_group": "P-62m", "property": "electric field gradients and quadrupole couplings", "method": {"name": "r²SCAN", "program": "our DFT code", "known_error": "In our tests on 74 crystals, none a known magnet or with a U, 83 quadrupole couplings lay typically 10% from the measured ones, but small ones can be far off, and in four salts with nearly degenerate d orbitals Fe's Mössbauer splittings were mostly 1.6 to 3 times too large."}, "notes": ["The gradients are for atoms at rest. Vzz is the tensor's principal value of largest size. A coupling is the size of eQVzz/h, for the isotope's tabulated quadrupole moment Q (Stone, IAEA, INDC(NDS)-0833, 2021). A site's number counts its element's sites in the structure's order.", "Spin–orbit coupling is left out, which can move the gradients at and beside Gd. In our tests it moved some heavy elements' by next to nothing, and Bi's in Bi₂Se₃ by over half.", "The gradient at Ni is less sure than the known error says. In our repeats of gradients over 0.3 × 10²¹ V/m² that passed our other checks, our DFT code's and VASP's sizes differed by over a quarter at 17 of 48 sites of Ni and 12 of 44 of Ir, against 4% of all others.", "The gradient at Gd is less sure than the known error says: in our tests on three metals, Gd's was 0.4 to 1.6 times the measured one.", "The gradients are those of the magnetic state, whose order, uneven filling of the orbitals or slight distortion can give a site a gradient or an asymmetry that the structure's symmetry forbids. Where it makes a site's atoms differ, the largest is given. An NQR line leaves out the hyperfine field of that order, which would split it.", "The remaining notes are on the crystal's structure and ground state.", "r²SCAN can choose the wrong magnetic order in a metal."], "caution": "Some of these results are doubtful; see the notes after them.", "values": {"sites": {"Gd": {"Vzz_1e21_V_per_m2": -10.3, "asymmetry": 0.04, "isotope": "155Gd", "quadrupole_coupling_size_MHz": 315, "highest_NQR_line_MHz": 158}, "Ni": {"Vzz_1e21_V_per_m2": 3.1, "asymmetry": 0.02, "isotope": "61Ni", "quadrupole_coupling_size_MHz": 12.1, "highest_NQR_line_MHz": 6.07}, "Ga1": {"Vzz_1e21_V_per_m2": -9.68, "asymmetry": 0.01, "Vzz_axis": "along c", "isotope": "69Ga", "quadrupole_coupling_size_MHz": 40.0, "highest_NQR_line_MHz": 20.0}, "Ga2": {"Vzz_1e21_V_per_m2": -5.78, "asymmetry": 0.49, "Vzz_axis": "along c", "isotope": "69Ga", "quadrupole_coupling_size_MHz": 23.9, "highest_NQR_line_MHz": 12.4}}}, "structure": {"cell": {"a": 6.921, "c": 4.242}, "sites": [["Gd", "3f", 0.4024, 0, 0], ["Ni", "1a", 0, 0, 0], ["Ga", "2d", "1/3", "2/3", 0.5], ["Ga", "3g", 0.767, 0, 0.5]], "relaxed_in": "r²SCAN", "starting_structure": "a guess, made by putting other elements into another crystal's structure, and relaxing or resizing it with learned potentials"}, "ground_state": {"method": "r²SCAN", "program": "our DFT code", "energy_above_hull_meV_per_atom": 27, "magnetic_order": "ferrimagnetic", "kind_of_order_is_decided_in_this_method": false}, "notes_on_the_results": {"notes": ["By Löwdin's projections, Ga1's p orbital along the axis of Vzz holds 0.93 electrons, and the two across it 0.71 each on average; Ga2's p orbital along the axis of Vzz holds 0.91 electrons, and the two across it 0.70 each on average. These counts move charge from anions to cations, so they compare only between sites with like neighbours, and to about 0.03 electron. In our tests such counts followed large changes of a gradient, but not always those of about 10%.", "At Gd and Ni, a coarser mesh of k-points may change the gradient by up to a quarter, or by 0.04 × 10²¹ V/m² where it is small.", "The remaining notes are on the crystal's structure and ground state.", "The magnetic order is undecided, since the lowest states are too close to rank with confidence.", "In its magnetic order, a distortion strains the crystal by up to 0.2%, which is averaged out in the structure that is given."]}, "run_times": {"this_property": ["Our DFT code, r²SCAN single point with electric field gradients, 2 runs (9 atoms, spin-polarised): 1.7 min (1,056 k-points) and 3.0 min (2,304 k-points) on 16 vCPUs (Intel Xeon).", "Our DFT code, r²SCAN single point (9 atoms, 768 k-points, spin-polarised): 2.2 min on 16 vCPUs (Intel Xeon).", "Together these used 1.8 vCPU-hours."]}}